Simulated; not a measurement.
{"formula": "YPSe2S2", "space_group": "P-1", "property": "spin–orbit splittings at the band edges", "method": {"name": "r²SCAN with spin–orbit coupling", "program": "dft", "known_error": "In our tests on 11 semiconductors with no atom heavier than tellurium, r²SCAN's split-off energies were typically 5% under the measured ones (in Carrier and Wei, arXiv:cond-mat/0403409), while its gaps are usually too narrow, and its spin splittings have had only one test against measurement (Sakano et al., arXiv:1205.3005)."}, "notes": ["The bands, and so the gap, were made self-consistent with spin–orbit coupling, with no atom moved.", "The crystal has an inversion, which with time reversal keeps every level twofold, so no band's spins are split.", "Coordinates of k are in the reciprocal axes of the conventional cell.", "The remaining notes are on the crystal's structure and ground state.", "The gap in r²SCAN+rVV10 is typically 20 to 30% too narrow, by our tests."], "caution": "The crystal's structure or ground state is in some doubt; see the notes after the results.", "values": {"r²SCAN_gap_without_the_coupling_eV": 1.87, "r²SCAN_gap_with_the_coupling_eV": 1.84, "valence_top_at": "zone-boundary point k = (0.5, 0, 0)", "conduction_bottom_at": "near k = (0.06, 0, 0.25)", "valence_spin_splitting_meV": 0, "valence_spin_splitting_coefficient_α_eV_Å": 0, "conduction_spin_splitting_meV": 0, "conduction_spin_splitting_coefficient_α_eV_Å": 0}, "structure": {"cell": {"a": 6.588, "b": 6.807, "c": 7.045, "alpha": 83.43, "beta": 87.92, "gamma": 81.14}, "sites": [["Y", "2i", 0.2125, 0.1965, 0.0688], ["P", "2i", 0.311, 0.7741, 0.7986], ["Se", "2i", 0.0827, 0.047, 0.7298], ["Se", "2i", 0.1228, 0.5377, 0.7613], ["S", "2i", 0.3917, 0.7741, 0.0797], ["S", "2i", 0.4368, 0.2481, 0.3703]], "relaxed_in": "r²SCAN+rVV10", "starting_structure": "a calculated one from the Open Quantum Materials Database"}, "ground_state": {"method": "r²SCAN+rVV10", "program": "dft", "energy_above_hull_meV_per_atom": 22, "magnetic_order": "none"}, "notes_on_the_results": {"notes": ["Without the coupling, neither edge is a threefold level that lies clear of the other bands, so no split-off energy is given.", "The remaining notes are on the crystal's structure and ground state.", "Another structure of this formula, one from OQMD in space group P-1 too but with its atoms arranged differently, lies 17 meV per atom below the crystal."]}, "run_times": {"this_property": ["r²SCAN single point (12 atoms, 36 k-points): 13 s on 4 vCPUs (AMD EPYC).", "r²SCAN single point (12 atoms, 140 k-points): 10 s on 16 vCPUs (AMD EPYC).", "r²SCAN single point with band energies (12 atoms, 36 k-points, bands at 126 k-points): 14 s on 16 vCPUs (AMD EPYC).", "r²SCAN single point with band energies (12 atoms, 36 k-points, bands at 31 k-points): 19 s on 4 vCPUs (AMD EPYC).", "r²SCAN+SOC single point with band energies (12 atoms, 36 k-points, with a search for the band edges over many further k-points): 17 s on 16 vCPUs (AMD EPYC).", "Together these used 13 vCPU-minutes."]}}